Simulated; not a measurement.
{"formula": "Sc2V3O8", "space_group": "P-1", "property": "band gap and magnetic moments under pressure", "method": {"name": "r²SCAN+U (U = 1 eV on V), from cells of slightly less and more volume with the shape and atoms relaxed, at 0 K", "program": "dft", "known_error": "In our tests of r²SCAN on nine mostly stiff crystals without moments, the gap's dE/d ln V was on average 1.0 eV from the measured one and its dE/dP 7 meV per GPa, though a soft crystal's error per GPa can be many times that, and those tests say nothing of a magnet's slopes."}, "notes": ["The remaining notes are on the crystal's structure and ground state.", "In our tests on oxides, the gap in r²SCAN with a U missed measured ones by 0.5 eV on average, and was about as often too wide as too narrow.", "r²SCAN+U can choose the wrong magnetic order, or give one to a crystal that really has none.", "With a U, an order of the d orbitals can distort a crystal far more than it really does."], "caution": "Some of these results are doubtful; see the notes after them.", "structure": {"cell": {"a": 4.981, "b": 5.753, "c": 6.01, "alpha": 118.35, "beta": 107.87, "gamma": 90.23}, "sites": [["Sc", "2i", 0.1648, 0.7305, 0.4632], ["V", "1a", 0, 0, 0], ["V", "2i", 0.4979, 0.7361, 0.0088], ["O", "2i", 0.0917, 0.1135, 0.7626], ["O", "2i", 0.0919, 0.6477, 0.7621], ["O", "2i", 0.4139, 0.6191, 0.2195], ["O", "2i", 0.4313, 0.1157, 0.2154]], "relaxed_in": "r²SCAN+U (U = 1 eV on V)", "starting_structure": "a calculated one from the Alexandria database"}, "values": {"gap_slope_with_pressure_meV_per_GPa": -0.2, "gap_slope_with_log_volume_eV": 0.04, "least_direct_gap_slope_with_log_volume_eV": 0.39, "log_moment_slope_with_log_volume": 0.35, "hydrostatic_bulk_modulus_GPa": 187}, "ground_state": {"method": "r²SCAN+U", "program": "dft", "energy_above_hull_meV_per_atom": 9, "band_gap_eV": 1.06, "magnetic_order": "antiferromagnetic"}, "notes_on_the_results": {"notes": ["With 2% less and more volume (steps of 0.02 in ln V), and the shape and atoms relaxed, in the same magnetic order, the pressure changes by +3.90 and −3.60 GPa, which is a bulk modulus of 187 GPa. Each 1% of volume changes a by 0.38%, b by 0.35% and c by 0.28%, and the angles too.", "The r²SCAN+U gap changes by −5 meV when squeezed and by −3 meV when stretched, so dE/d ln V is 0.04 eV and dE/dP is −0.2 meV per GPa. The two sides differ, so that slope is rough.", "The least direct gap changes by −11 meV when squeezed and by +4 meV when stretched, so its dE/d ln V is 0.39 eV and its dE/dP is −2.1 meV per GPa. The two sides differ, so that slope is rough.", "The integral of the spin density's size, which is 0.40 μB per atom, changes by −0.69% when squeezed and by +0.70% when stretched, so d ln m/d ln V is 0.35.", "A slope of under 1 eV in the volume is within the method's error, so even its sign is unsure.", "The remaining notes are on the crystal's structure and ground state.", "The crystal's relaxation began in space group C2/m with 13 atoms in the primitive cell, and didn't keep that symmetry.", "Against the structure on which the magnetic orders were first compared, the lowest one's relaxation shifts atoms by up to 0.06 Å."]}, "run_times": {"this_property": ["r²SCAN+U relaxation in a fixed cell, 9 runs (26 atoms, 144 k-points, spin-polarised): from 1.9 min (2 steps) to 13 min (6 steps) on 16 vCPUs, summing to 70 min.", "r²SCAN+U single point with band energies, 3 runs (26 atoms, 144 k-points, bands at 95 k-points, spin-polarised): 82 s to 1.8 min each on 16 vCPUs, summing to 4.8 min.", "Together these used 20 vCPU-hours."]}}